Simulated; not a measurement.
{"formula": "Co3OF5", "space_group": "P2_1", "property": "relaxed structure and formation energy", "method": {"name": "r²SCAN+U (U = 2.3 eV on Co)", "program": "dft", "known_error": "On oxides and halides with a U in our tests, it missed measured formation enthalpies by 0.03 eV per atom and volumes by 1% on average. Its competing phases and elements may have used any of our builds. Put on one zero, their energies agreed within 0.13 meV per atom in nine of ten, but about one magnetic run in fifty ended in another state."}, "notes": ["A learned potential took the relaxation's first steps, and DFT finished it. No distortion of lower symmetry was looked for, except any that an order of spins or orbitals brings, so the crystal may be unstable against one.", "The hull is built from a list of measured and predicted phases of these elements, in the same method. Most of those were relaxed by a learned potential and then loosely by DFT, which in a few left the potential's cell as it was.", "The energies of the metals with a U, and of O₂, F₂ and Cl₂, each have a shift that is fitted to measured formation enthalpies.", "In our tests on fluorides of Cr and Co, the method favoured the metal's higher valence by about 0.2 eV per metal atom, which bears on the energy above the hull.", "A label such as Co1 counts that element's sites, in the structure's order.", "The formation energy is relative to Co's fitted energy, O₂'s fitted energy and F₂'s fitted energy.", "In our tests on five chlorides and bromides, the gap in r²SCAN with a U was up to 1.5 eV too narrow. We have tested no fluoride, whose gap may be several eV too narrow.", "r²SCAN+U can choose the wrong magnetic order, or give one to a crystal that really has none."], "caution": "Some of these results are doubtful; see the notes after them.", "values": {"formation_energy_eV_per_atom": -2.088, "energy_above_hull_meV_per_atom": 51, "band_gap_eV": 1.58, "gap_is_direct": false, "least_direct_gap_eV": 1.59, "density_g_per_cm3": 4.71, "volume_Å3_per_atom": 11.28, "magnetic_order": "antiferromagnetic", "kind_of_order_is_decided_in_this_method": true, "net_moment_μB_per_formula_unit": 0.0, "dimensions_of_bonding": 3, "is_polar": true, "nearest_neighbours_Å": {"Co–O": 1.73, "Co–F": 1.99}, "neighbours": {"Co1 and Co2": "1 O at 1.99 to 2.00 Å and 5 F at 1.99 to 2.15 Å", "Co3": "1 O at 1.73 Å and 5 F at 2.01 to 2.09 Å [CoOF₅ octahedron, uneven bonds, angles 78 to 101°]", "O": "3 Co (1 at 1.73, 1 at 1.99 and 1 at 2.00 Å)", "F1, F2, F3 and F5": "3 Co at 1.99 to 2.11 Å", "F4": "3 Co (1 at 2.07, 1 at 2.09 and 1 at 2.15 Å)"}, "shortest_distances_of_other_pairs_Å": {"Co–Co": 3.06}, "lowest_mixture_of_other_formulas": [{"formula": "CoF2", "space_group": "P4_2/mnm", "share_of_atoms": 0.833, "formation_energy_eV_per_atom": -2.363, "structure_is_from": "the Materials Project"}, {"formula": "Co3O4", "space_group": "Fd-3m", "share_of_atoms": 0.13, "formation_energy_eV_per_atom": -1.309, "structure_is_from": "the Materials Project"}, {"formula": "O2", "share_of_atoms": 0.037}], "energy_above_that_mixture_meV_per_atom": 51}, "structure": {"cell": {"a": 5.625, "b": 4.624, "c": 7.813, "beta": 92.5}, "sites": [["Co", "2a", 0.0777, -0.0101, 0.331], ["Co", "2a", 0.253, 0.5, 0.9905], ["Co", "2a", 0.3989, 0.9467, 0.6733], ["O", "2a", 0.217, 0.6891, 0.7617], ["F", "2a", 0.046, 0.7853, 0.1023], ["F", "2a", 0.1273, 0.1796, 0.564], ["F", "2a", 0.2898, 0.2907, 0.2295], ["F", "2a", 0.392, 0.77, 0.4302], ["F", "2a", 0.4501, 0.1827, 0.8925]], "relaxed_in": "r²SCAN+U (U = 2.3 eV on Co)", "before_relaxation": {"source": "a calculated one from the Materials Project", "space_group": "P2_1", "cell": {"a": 5.698, "b": 4.744, "c": 7.912, "beta": 92.83}, "sites": [["Co", "2a", 0.0727, 0, 0.3294], ["Co", "2a", 0.2547, 0.4986, 0.9864], ["Co", "2a", 0.4034, 0.9543, 0.6705], ["O", "2a", 0.2176, 0.6829, 0.7613], ["F", "2a", 0.0458, 0.7828, 0.103], ["F", "2a", 0.1244, 0.1813, 0.5622], ["F", "2a", 0.288, 0.2919, 0.2255], ["F", "2a", 0.3848, 0.7832, 0.4249], ["F", "2a", 0.4529, 0.1796, 0.8962]]}}, "notes_on_the_results": {"notes": ["Through its 1 O and 5 F, each Co shares edges with 2 Co, and corners with 8 Co (Co–O/F–Co 126 to 132°).", "Another structure of this formula, one from the Materials Project in space group Pmn2_1, lies 8 meV per atom below the crystal. That structure has a formation energy of −2.095 eV per atom and 11.3 Å³ per atom, and is listed with 18 atoms in its primitive cell. On its own mesh of k-points, that structure's gap is 1.1 eV in r²SCAN+U (a full calculation may find another magnetic order, and a gap that differs by about 1 eV).", "Occupations of the d shells' natural orbitals, out of 1 for each spin, with U = 2.3 eV on Co: Co1, majority 1.00 × 2, 0.99 × 2, 0.98 and minority 1.00 × 2, 0.11, 0.09, 0.03; Co2, majority 1.00 × 2, 0.99 × 2, 0.98 and minority 1.00, 0.99, 0.11, 0.09, 0.03; Co3, majority 1.00 × 4, 0.99 and minority 1.00, 0.31, 0.28, 0.26, 0.11.", "The electrons with a U may settle in several states, and this is the lowest that a search found in this cell.", "The band gap is indirect, from the zone-boundary point k = (0, 0, 0.5) to a point near k = (0.32, 0.16, 0.35). The least direct gap lies at the zone-boundary point k = (0.5, 0, −0.5). Here k is in the reciprocal axes of the conventional cell."]}, "run_times": {"relaxation_and_ground_state": ["The learned potential PET-OMat, first guess at the structure, which DFT may not use (18 atoms): 7 s on 4 vCPUs (Intel Xeon).", "r²SCAN+U single point, 28 runs (18 atoms): from 17 s (36 k-points, light settings) to 1.8 min (48 k-points, spin-polarised) on 4 vCPUs (Intel Xeon), summing to 30 min.", "r²SCAN+U single point, 26 runs (spin-polarised): from 8 s (36 atoms, 18 k-points, light settings) to 2.1 min (18 atoms, 196 k-points) on 16 vCPUs, summing to 13 min.", "r²SCAN+U search for the lowest filling of the orbitals, 2 runs (18 atoms, 18 k-points, spin-polarised, light settings): 3.2 to 19 min each on 4 vCPUs (Intel Xeon).", "r²SCAN+U relaxation, 6 runs (spin-polarised): from 42 s (18 atoms, 48 k-points, 7 steps) to 94 s (36 atoms, 24 k-points, 6 steps) on 16 vCPUs, summing to 6.7 min.", "r²SCAN+U single point with band energies, 2 runs (18 atoms, 196 k-points, spin-polarised): 28 s (bands at 75 k-points) and 38 s (bands at 188 k-points) on 16 vCPUs (AMD EPYC).", "Together these used 9.0 vCPU-hours."]}}